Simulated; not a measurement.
{"molecule": "ScH(vinyl)2", "what": "The cross section and rate for the ionisation of hydridodivinylscandium by electrons, with its polarisability, in the gas", "formula": "C4H7Sc", "ligands": {"vinyl": "vinyl"}, "about": "Each species is calculated as one molecule in vacuum, in its lowest form found. Molecules are chosen to fill series, and some have never been made.", "note": "ScH(vinyl)2 has 2 further Sc–C contacts at a bonding distance (2.46 Å) and 2 further Sc–H contacts at a bonding distance (2.19 Å).", "series": ["The ions of MH(vinyl)2, in the gas", "The ions of ScHX2, in the gas", "The ions of ScH₃₋ₙ(vinyl)ₙ, in the gas"], "method": {"structure": "The lowest form found of the neutral, a singlet, from starts that the learned potential OrbMol-v2 proposed. It was relaxed in ωB97X-D3(BJ), in PySCF.", "cross_section": "The binary-encounter-Bethe (BEB) model of Kim and Rudd (Phys. Rev. A 50, 3954), a formula with no fitted constant, on the binding and kinetic energies of Hartree–Fock orbitals from PySCF 2.15.1. Those are in def2-TZVP. The level with the largest share (56%) of the orbital that ωB97X-D3(BJ)'s ion lacks is moved to ωB97M-V's vertical ionisation energy, as is any that lies above that, and the others keep Hartree–Fock's energies, which are often too deep. The rates depend strongly on those levels, so they're rougher than the peak. It's the total over all the ions that a collision gives, but leaves out excitation followed by autoionisation. Orbitals of like energies are listed together. Atoms beyond Ne have that basis uncontracted, and SBKJC core potentials, after Huo and Kim (Chem. Phys. Lett. 319, 576). Ionisation from those cores is left out.", "on_G₀W₀'s_levels": "The same sum, on ωB97X-D3(BJ)'s orbitals in that basis, with their binding energies from PySCF's G₀W₀ (density-fitted, by analytic continuation), and with no level moved. Each estimates a band of the photoelectron spectrum, without spin–orbit coupling, though beyond about 20 eV a real band often breaks up into satellites. Levels that DFT puts deeper than 40 eV only keep DFT's energies, and are marked so. A level's make-up is Löwdin's, in the free atoms' orbitals.", "dipole_and_polarisability": "ωB97M-V without its VV10 term, in PySCF, with all electrons in x2c-TZVPPall and diffuse functions. The polarisability is the electronic part alone, from the dipole in small static fields."}, "checks_against_measurements": ["On 1 measured peak cross section of a transition metal's compound, BEB on Hartree–Fock's levels is off by 0.30 Å² (2.0%), but that is too few to judge. BEB on G₀W₀'s levels is off by 9.7%.", "The rates, and the cross sections away from the peak, aren't checked.", "On 23 measured first photoelectron bands of transition metals' compounds (mostly closed shells), G₀W₀ is off by a mean of 0.25 eV (2.6%) and at most 0.7 eV, which passes the limit of 5% that was set beforehand. Their deeper levels aren't checked.", "On 16 measured polarisabilities (of hydrides, halides, three metallocenes and OsO4), ωB97M-V is off by a mean of 0.31 Å³ (3.6%), which passes the limit of 6% that was set beforehand, as do its trends. It had no case like this one, so this counts as unchecked."], "vertical_ionisation_energy_eV": {"ωB97M-V": 9.32, "PBE0-D3(BJ)": 8.9, "r²SCAN-D4": 8.65, "B2GP-PLYP-D3(BJ)": 9.21, "CCSD(T)": 9.29}, "Hartree–Fock_orbitals_[binding_eV,kinetic_eV,electrons]": [[10.2, 21.1, 2, "moved to the ionisation energy"], [10.4, 29.8, 2], [10.8, 30.9, 4], [10.9, 25.0, 2], [15.3, 31.6, 4], [17.4, 27.6, 4], [21.1, 33.2, 4], [28.2, 41.1, 4], [44.2, 56.9, 6], [71.9, 32.5, 2], [305.5, 435.9, 8]], "BEB_cross_section_Å²": {"10 eV": 0.134, "12 eV": 1.15, "15 eV": 3.08, "20 eV": 6.1, "30 eV": 10.2, "50 eV": 13.3, "70 eV": 13.8, "100 eV": 13.3, "200 eV": 10.4, "500 eV": 6.04, "1000 eV": 3.65}, "its_peak": {"eV": 69, "Å²": 13.8}, "BEB_rate_coefficient_for_Maxwellian_electrons_m³_per_s": {"kT = 2 eV": {"value": 5.4e-16, "with_the_methods'_highest_and_lowest_ionisation_energies": [5.4e-16, 6.7e-16]}, "kT = 3 eV": {"value": 4e-15, "with_the_methods'_highest_and_lowest_ionisation_energies": [4e-15, 4.6e-15]}, "kT = 5 eV": {"value": 2.3e-14, "with_the_methods'_highest_and_lowest_ionisation_energies": [2.3e-14, 2.5e-14]}, "kT = 10 eV": {"value": 1.1e-13, "with_the_methods'_highest_and_lowest_ionisation_energies": [1.1e-13, 1.1e-13]}}, "on_G₀W₀'s_levels": {"G₀W₀_levels_[binding_eV,kinetic_eV,electrons,make-up]": [[9.4, 25.7, 2, "54% H 1s, 21% C 2p"], [9.5, 38.4, 2, "62% C 2p"], [9.9, 29.7, 2, "45% C 2p, 26% H 1s"], [10.6, 29.1, 2, "89% C 2p"], [10.8, 26.9, 2, "91% C 2p"], [14.1, 32.2, 4, "58% C 2p, 34% H 1s"], [16.0, 28.4, 4, "66% C 2p, 27% H 1s"], [19.0, 34.1, 4, "32% C 2p, 32% H 1s"], [24.3, 41.9, 4, "63% C 2s"], [38.5, 56.2, 6, "98% Sc 3p"], [61.5, 32.2, 2, "96% Sc 3s", "DFT's"], [279.6, 435.5, 8, "99% C 1s", "DFT's"]], "BEB_cross_section_Å²": {"10 eV": 0.184, "12 eV": 1.42, "15 eV": 3.48, "20 eV": 6.83, "30 eV": 11.3, "50 eV": 14.6, "70 eV": 15.2, "100 eV": 14.5, "200 eV": 11.3, "500 eV": 6.57, "1000 eV": 3.97}, "its_peak": {"eV": 69, "Å²": 15.2}, "BEB_rate_coefficient_for_Maxwellian_electrons_m³_per_s": {"kT = 2 eV": 6.4e-16, "kT = 3 eV": 4.6e-15, "kT = 5 eV": 2.6e-14, "kT = 10 eV": 1.2e-13}, "agreement": "Its first level, at 9.36 eV, is within 1% of ωB97M-V's vertical ionisation energy. Its peak is 10% above that on Hartree–Fock's levels, and its rate at kT = 3 eV is 15% above theirs."}, "in_ωB97M-V": {"dipole_moment_D": 1.65, "mean_polarisability_Å³": 12.8}, "atoms_in_ωB97X-D3(BJ)_Å": "Sc 0.000 0.000 0.000; H 0.576 -0.332 1.716; C 0.738 -2.114 -1.019; C 1.007 -0.952 -1.620; H 0.321 -2.164 0.014; H 0.906 -3.117 -1.404; H 1.445 -0.981 -2.614; C -2.400 0.226 0.485; C -1.784 1.133 -0.278; H -1.839 -0.558 1.044; H -3.466 0.142 0.690; H -2.394 1.887 -0.767", "run_times": ["ωB97X-D3(BJ) relaxations of a neutral species, with its vibrations, and its single points in four functionals and with spin–orbit coupling, and its ions at that structure, its Hartree–Fock orbitals and its dipole in small fields, in PySCF (12 atoms): 1,055 s on 4 vCPUs (AMD EPYC).", "ωB97X-D3(BJ) single points of a neutral and its cation, with the neutral's Hartree–Fock orbitals and G0W0 levels, in PySCF (12 atoms): 95 s on 4 vCPUs (AMD EPYC)."]}